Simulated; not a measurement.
{"formula": "Sr2Pd4Ge3Si", "space_group": "P-4m2", "property": "optical response and colour of a metal", "method": {"name": "r²SCAN", "program": "dft", "known_error": "In our tests on 21 metals, its reflectance near 633 nm missed the measured one by 4 percentage points in the median, but by 19 to 28 in copper, TiN and AuAl₂, and in an earlier test by 38 in VN."}, "notes": ["The spectrum is that of independent particles, without local fields or spin–orbit coupling. The free electrons' damping isn't calculated, but taken as 0.1 eV. The transitions between bands are smeared by 0.1 eV, and their lifetimes, which would smooth peaks and dips, are left out.", "A reflectance is a flat surface's at normal incidence, and the colour is that of its mirror reflection in daylight. They and ε are means over polarisations. The film is free-standing and has that mean ε, and the sunlight is AM1.5G. The sphere is far smaller than the wavelength, and a value for a range is a mean over photon energy.", "The lowest plasmon is taken as the first energy at which ε₁ rises through zero with an ε₂ under 2, or under 5 if that zero is sharp. The strongest peak of energy loss can lie far higher. Over 8 eV ε₁ often grazes zero, so the plasmon can be many eV wide, and another zero could have counted. Its energy hasn't been tested against measurement."], "structure": {"cell": {"a": 4.358, "c": 10.258}, "sites": [["Sr", "2g", 0, 0.5, 0.2544], ["Pd", "1a", 0, 0, 0], ["Pd", "1b", 0.5, 0.5, 0], ["Pd", "2g", 0, 0.5, 0.6205], ["Ge", "1c", 0.5, 0.5, 0.5], ["Ge", "2g", 0, 0.5, 0.8743], ["Si", "1d", 0, 0, 0.5]], "relaxed_in": "r²SCAN", "starting_structure": "a calculated one from the Alexandria database"}, "values": {"unscreened_plasma_energy_of_free_electrons_eV": 5.13, "least_unscreened_plasma_energy_over_polarisations_eV": 3.32, "polarisation_of_plasmon_and_onset": "across c", "lowest_plasmon_eV": 12.71, "interband_onset_eV": null, "reflectance_percent": {"450 nm": 51, "550 nm": 67, "633 nm": 71, "650 nm": 72}, "permittivity_at_633_nm": {"ε1": -11, "ε2": 10}, "interband_ε2": {"0.5 eV": 40, "0.75 eV": 55, "1 eV": 39, "1.25 eV": 29, "1.5 eV": 20, "2 eV": 9.4, "3 eV": 4.3, "5 eV": 6.6}, "plasmonic_quality_−ε1/ε2_at_633_nm": 1.1, "colour_CIELAB": {"L*": 85, "a*": -1, "b*": 15, "C*": 15}, "sunlight_absorbed_by_an_opaque_piece_percent": 31, "daylight_through_a_10_nm_film_percent": 44, "width_of_hyperbolic_range_eV": 0.0, "absorption_of_a_small_sphere_in_water_um2_per_um3": {"400 to 700 nm": 38, "700 to 1350 nm": 3.8}, "mean_interband_ε2_from_800_to_2500_nm": 37}, "ground_state": {"method": "r²SCAN", "program": "dft", "energy_above_hull_meV_per_atom": 33, "magnetic_order": "none"}, "notes_on_the_results": {"notes": ["The free electrons' plasma energy is 5.13 eV (5.8 across c and 3.3 along c). The plasmon is given for light polarised across c, where the crystal conducts best. That polarisation's ε₁ first rises through zero at 3.27 eV, but with an ε₂ of 5.1 that is too damped to count as a plasmon. The lowest zero that is sharp, or has little loss, is the plasmon at 12.71 eV. By axis, the lowest plasmons are: none under 8 eV (a zero at 3.27 eV is too damped) across c and 3.17 eV (a zero at 0.47 eV is too damped) along c.", "Up to 8 eV, the mean ε₂ of the transitions between bands has local peaks of 55 at 0.8 eV and 6.8 at 5.2 eV. For light polarised across c, the ε₂ of the transitions between bands is already over 1 at 0.3 eV, the lowest energy that is looked at, so no onset is given. A clear window, in which it stays under 1 just above the plasmon, is looked for only where the plasmon lies under 5 eV.", "Between 0.5 and 5 eV, a small sphere of it in water absorbs with its most prominent peak at 2.84 eV, where its cross-section for each volume is 67 μm² per μm³ and ε is −3.1 + 3.5i for the polarisation that absorbs most. The sphere's plasmon needs ε₁ near −3.5 and a small ε₂.", "From 5.61 eV to 6.77 eV, ε₁ is negative for one polarisation and positive for another, and that is the widest of several such stretches. But to count as hyperbolic it has to be larger in size than ε₂ in both, and no such range is 0.05 eV wide. Within that stretch it comes nearest at 6.62 eV, where ε is 0.62 + 4.8i across c and −0.54 + 4.0i along c."]}, "run_times": {"this_property": ["r²SCAN single point with independent-particle optics (10 atoms, 294 k-points, 147-point k-mesh for the optics, 160 bands, k·p interpolation between the k-points): 2.2 min on 4 vCPUs (AMD EPYC)."]}}